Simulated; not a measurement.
{"formula": "Pb4FeSb6S14", "space_group": "P2_1/c", "property": "the elastic constants, and the bulk, shear and Young's moduli, in a hybrid", "method": {"name": "small strains in a hybrid, starting from the crystal as relaxed in PBE0", "program": "dft", "run_in": "PBE0", "as_run": ["The DFT code strained the relaxed crystal in PBE0. Its stresses aren't corrected for its coarse k-mesh, since we make no such correction for a magnetic insulator."], "in_general": "The crystal is strained slightly along each independent direction, in the hybrid that relaxed it and its own magnetic order. Each cell's atoms are relaxed on a coarse k-mesh, and r²SCAN's change of stress on a fine one corrects for that, except in a magnetic or correlated insulator, or where a strain nearly closes r²SCAN's gap. The moduli are Hill's means at 0 K. The DFT code relaxes the crystal and each strained cell's atoms, and gives the stresses. Our own scripts combine them and fit the constants."}, "notes": ["The DFT code strained the relaxed crystal in PBE0. Its stresses aren't corrected for its coarse k-mesh, since we make no such correction for a magnetic insulator."], "structure": {"cell": {"a": 4.093, "b": 19.463, "c": 15.782, "beta": 92.27}, "sites": [["Pb", "4e", 0.0449, 0.1394, 0.1816], ["Pb", "4e", 0.0781, 0.2445, 0.4224], ["Fe", "2a", 0, 0, 0], ["Sb", "4e", 0.349, 0.6614, 0.8756], ["Sb", "4e", 0.3505, 0.5567, 0.1054], ["Sb", "4e", 0.3858, 0.0559, 0.8159], ["S", "4e", 0.0152, 0.601, 0.5866], ["S", "4e", 0.0337, 0.0105, 0.285], ["S", "4e", 0.0638, 0.1076, 0.497], ["S", "4e", 0.1131, 0.2019, 0.715], ["S", "4e", 0.403, 0.7308, 0.4534], ["S", "4e", 0.4323, 0.6628, 0.1865], ["S", "4e", 0.4682, 0.5458, 0.4048]], "relaxed_in": "PBE0", "starting_structure": "a measured one from the Crystallography Open Database"}, "values": {"bulk_modulus_in_GPa": 24, "shear_modulus_in_GPa": 12, "Young's_modulus_in_GPa": 31}, "notes_on_the_results": {"notes": ["Elastic constants in GPa (atoms relaxed under strains of about 1%, x along a and y in the plane of a and b): C₁₁ = 38.1, C₁₂ = 14.9, C₁₃ = 25.4, C₂₂ = 34.5, C₂₃ = 12.3, C₃₃ = 40.7, C₄₄ = 17.8, C₅₅ = 18.5, C₆₆ = 9.7, C₁₅ = 6.6, C₂₅ = 1.3, C₃₅ = 0.2, C₄₆ = −0.1.", "A polycrystal, by Hill's mean: bulk modulus 23.7 GPa, shear modulus 12.1 GPa, Young's modulus 31.0 GPa, Poisson's ratio 0.28."]}, "run_times": {"this_calculation": ["PBE0 relaxation in a fixed cell for the elastic constants, 9 runs (50 atoms, 4 k-points, spin-polarised): from 7.1 min (7 steps) to 23 min (8 steps) on 32 vCPUs (Intel Xeon), summing to 1.8 h."]}}